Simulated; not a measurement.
{"formula": "RbBS3", "space_group": "P2_1/c", "property": "electric field gradients and quadrupole couplings", "method": {"name": "r²SCAN", "program": "dft", "known_error": "In our tests on 74 crystals, 83 quadrupole couplings of various elements lay typically 10% from the measured ones, and within 25% four times in five, though small ones can be far off."}, "notes": ["The gradients are for atoms at rest. Vzz is the tensor's principal value of largest size. A coupling is the size of eQVzz/h, for the isotope's tabulated quadrupole moment Q (Stone, IAEA, INDC(NDS)-0833, 2021). A site's number counts its element's sites in the structure's order.", "The remaining notes are on the crystal's structure and ground state.", "The gap in r²SCAN is typically 20 to 30% too narrow, by our tests."], "caution": "Some of these results are doubtful; see the notes after them.", "values": {"sites": {"Rb": {"Vzz_1e21_V_per_m2": 2.48, "asymmetry": 0.82, "isotope": "87Rb", "quadrupole_coupling_size_MHz": 8.0, "highest_NQR_line_MHz": 4.42}, "B": {"Vzz_1e21_V_per_m2": -0.39, "asymmetry": 0.06, "Vzz_axis": "at 25° to its shortest bond (to S)", "isotope": "11B", "quadrupole_coupling_size_MHz": 0.384, "highest_NQR_line_MHz": 0.192}, "S1": {"Vzz_1e21_V_per_m2": -13.5, "asymmetry": 0.82, "isotope": "33S", "quadrupole_coupling_size_MHz": 22.6, "highest_NQR_line_MHz": 12.5}, "S2": {"Vzz_1e21_V_per_m2": 24.0, "asymmetry": 0.81, "isotope": "33S", "quadrupole_coupling_size_MHz": 40.3, "highest_NQR_line_MHz": 22.2}, "S3": {"Vzz_1e21_V_per_m2": 24.4, "asymmetry": 0.84, "isotope": "33S", "quadrupole_coupling_size_MHz": 40.9, "highest_NQR_line_MHz": 22.7}}}, "structure": {"cell": {"a": 7.128, "b": 11.925, "c": 5.83, "beta": 105.04}, "sites": [["Rb", "4e", 0.2412, 0.0802, 0.2976], ["B", "4e", 0.2084, 0.7317, 0.1839], ["S", "4e", 0.0557, 0.6962, 0.8731], ["S", "4e", 0.31, 0.5972, 0.348], ["S", "4e", 0.4337, 0.6772, 0.6689]], "relaxed_in": "r²SCAN", "starting_structure": "a measured one from the Crystallography Open Database"}, "ground_state": {"method": "r²SCAN", "program": "dft", "energy_above_hull_meV_per_atom": 0, "magnetic_order": "none"}, "notes_on_the_results": {"notes": ["Among the atoms of B, Vzz lies along 2 different directions.", "By Löwdin's projections, B's p orbital along the axis of Vzz holds 0.79 electrons, and the two across it 0.77 each on average. These counts move charge from anions to cations, so they compare only between sites with like neighbours, and to about 0.03 electron. In our tests an imbalance of under 0.2 electron followed the gradient poorly.", "Where the asymmetry is near 1, Vzz's sign and axis say little."]}, "run_times": {"this_property": ["r²SCAN single point with electric field gradients (20 atoms, 80 k-points): 7 s on 16 vCPUs (AMD EPYC).", "r²SCAN single point (20 atoms, 80 k-points): 12 s on 16 vCPUs (AMD EPYC).", "Together these used 5.1 vCPU-minutes."]}}